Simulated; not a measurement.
{"formula": "Ba4MnP4", "space_group": "P4_2/nmc", "property": "magnetic ground state among collinear orders", "method": {"name": "r²SCAN+rVV10", "program": "dft", "known_error": "On metals of V to Ni other than oxides and halides in our tests, it told rightly whether a magnet has a net moment or is an antiferromagnet in 82 of 96, made strong magnets' net moments 14% too large on average, and gave moments to 13 of 22 that have no magnetic order. Its competing phases and elements may have used any of our builds. Put on one zero, their energies agreed within 0.13 meV per atom in nine of ten, but about one magnetic run in fifty ended in another state."}, "notes": ["The moments are spins alone, and a site's is that within a sphere whose radius is about 0.4 of its atom's shortest bond.", "The polarisation is averaged over about 0.1 eV.", "r²SCAN+rVV10 can give a metal moments that are too large, or that the real one lacks, and can choose the wrong order."], "caution": "Some of these results are doubtful; see the notes after them.", "structure": {"origin_choice": 2, "cell": {"a": 9.157, "c": 6.666}, "sites": [["Ba", "8g", 0.25, 0.0219, 0.5752], ["Mn", "2a", 0.75, 0.25, 0.75], ["P", "8g", 0.25, 0.5343, 0.0641]], "relaxed_in": "r²SCAN+rVV10", "starting_structure": "a calculated one from the Alexandria database"}, "values": {"magnetic_order": "ferromagnetic", "kind_of_order_is_decided_in_this_method": true, "net_moment_μB_per_formula_unit": 3.0, "magnetisation_T": 0.13, "site_moments_μB": {"Mn": 3.13, "P": -0.1}, "spin_polarisation_at_fermi_level_percent": 100, "whole_band_gap_of_the_insulating_spin_eV": 0.95, "list_of_orders": [{"order": "parallel spins", "energy_meV_per_magnetic_atom": 0}, {"order": "spins opposed in half of the Mn–Mn pairs at 6.67 Å and 1/4 at 7.28 Å", "energy_meV_per_magnetic_atom": 24}, {"order": "spins opposed in all of the Mn–Mn pairs at 6.67 Å and half at 7.28 Å", "energy_meV_per_magnetic_atom": 52}, {"order": "spins opposed in none of the Mn–Mn pairs at 6.67 Å and half at 7.28 Å", "energy_meV_per_magnetic_atom": 59}]}, "ground_state": {"method": "r²SCAN+rVV10", "program": "dft", "energy_above_hull_meV_per_atom": 128}, "notes_on_the_results": {"notes": ["By their coarse meshes of k-points, the list's energies can be several meV off.", "This is the lowest state found from five collinear starts. The list's distances and energies, per Mn, are from rougher runs with fewer k-points, on the structure relaxed from parallel spins. With the two compared states relaxed and with the full k-points, the best other state of short period (spins opposed in none of the pairs at 6.67 Å and half at 7.28 Å) lies 54 meV per Mn higher. An order that turns over less often, as with two layers up and two down, or unevenly, as with one spin in four, lies closer to parallel spins, at +23 meV per Mn with the full k-points, but isn't counted as the best other state. The list leaves out further states, from +140 up.", "It is a half-metal, with its gap in the minority spin."]}}